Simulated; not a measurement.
{"formula": "Bi(SO3)F", "space_group": "P2_1/m", "property": "elastic stiffness", "method": {"name": "r²SCAN, from the stresses under strains of about 1% with the atoms relaxed, at 0 K", "program": "dft", "known_error": "In our tests of r²SCAN on semiconductors and insulators without moments, the bulk modulus was typically 6% from the measured one (167 crystals), and the shear modulus 4%, mostly too high (57)."}, "notes": ["The constants are the independent ones, in Voigt's notation, with x along a and y in the plane of a and b.", "The values leave out spin–orbit coupling.", "The remaining notes are on the crystal's structure and ground state.", "With spin–orbit coupling a gap in r²SCAN is usually too narrow, so it needn't be nearer the real one than the gap without."], "structure": {"cell": {"a": 4.555, "b": 7.05, "c": 6.488, "beta": 89.46}, "sites": [["Bi", "2e", 0.0908, 0.25, 0.1566], ["S", "2e", 0.8598, 0.25, 0.6674], ["O", "2e", 0.1033, 0.25, 0.5039], ["O", "4f", 0.0569, 0.5838, 0.1866], ["F", "2e", 0.6208, 0.25, 0.1953]], "relaxed_in": "r²SCAN", "starting_structure": "a calculated one, made by putting other elements into a structure from the Materials Project or the Crystallography Open Database and relaxing it with the learned potential PET-OMat"}, "values": {"bulk_modulus_GPa": null, "shear_modulus_GPa": null, "young_modulus_GPa": null, "poisson_ratio": null, "elastically_stable": false, "elastic_constants_GPa": {"C11": 68.0, "C12": 7.5, "C13": 8.0, "C22": 135, "C23": 14.5, "C33": 75.5, "C44": 14.7, "C55": 3.1, "C66": -2.7, "C15": 7.4, "C25": 3.5, "C35": 1.9, "C46": -7.1}, "density_g_per_cm3": 4.91}, "ground_state": {"method": "r²SCAN", "program": "dft", "energy_above_hull_meV_per_atom": 105, "magnetic_order": "none"}, "notes_on_the_results": {"notes": ["The crystal is mechanically unstable, and has no moduli: a strain in the proportions ε₄ = 0.4, ε₆ = 1 lowers its energy.", "The remaining notes are on the crystal's structure and ground state.", "Without spin–orbit coupling, a wide gap in r²SCAN of an oxide of Bi is typically within about 10% of the measured edge of absorption."]}, "run_times": {"this_property": ["r²SCAN relaxation in a fixed cell for the elastic constants, 8 runs (12 atoms, 90 k-points): from 14 s (1 step) to 69 s (7 steps) on 4 vCPUs, summing to 5.7 min.", "r²SCAN relaxation in a fixed cell for the elastic constants (12 atoms, 90 k-points, 7 steps): 13 s on 16 vCPUs (AMD EPYC).", "Together these used 26 vCPU-minutes."]}}